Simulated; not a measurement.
{"formula": "UMoO6", "space_group": "P2_1/c", "property": "band gap", "method": {"name": "HSE06, without phonons or spin–orbit coupling, but for the values that name the coupling", "program": "dft"}, "notes": ["The change that spin–orbit coupling makes to the gap is from HSE06 made self-consistent with it.", "Coordinates of k are in the reciprocal axes of the conventional cell."], "values": {"band_gap_eV": 4.17, "gap_type": "indirect", "valence_top_at": "zone-boundary point k = (0.5, 0, 0)", "conduction_bottom_at": "Γ", "least_direct_gap_eV": 4.24, "least_direct_gap_at": "Γ", "band_gap_with_spin_orbit_eV": 3.97, "least_direct_gap_with_spin_orbit_eV": 4.0}, "structure": {"cell": {"a": 7.235, "b": 5.591, "c": 13.608, "beta": 104.83}, "sites": [["U", "4e", 0.1661, 0.179, 0.3515], ["Mo", "4e", 0.2896, 0.5882, 0.6046], ["O", "4e", 0.073, 0.0536, 0.7789], ["O", "4e", 0.1308, 0.6732, 0.1071], ["O", "4e", 0.2017, 0.1036, -0.0004], ["O", "4e", 0.2441, 0.5926, 0.9162], ["O", "4e", 0.3001, 0.075, 0.2163], ["O", "4e", 0.4772, 0.1874, 0.8923]], "relaxed_in": "r²SCAN", "starting_structure": "a calculated one from the Materials Project"}, "ground_state": {"method": "r²SCAN", "program": "dft", "energy_above_hull_meV_per_atom": 0, "band_gap_eV": 2.6, "band_gap_with_spin_orbit_eV": 2.26, "magnetic_order": "none"}, "notes_on_the_results": {"notes": ["A uranyl group also absorbs light from about 2.5 eV (Skrodzki et al., 2018, Sci. Rep. 8, 11629), by an excitation within the group, which a band gap leaves out."]}, "run_times": {"this_property": ["HSE06 single point with band energies (32 atoms, 24 k-points, bands at 9 k-points): 5.1 min on 32 vCPUs (AMD EPYC).", "HSE06 single point with band energies (32 atoms, 9 k-points, bands at 3 k-points): 2.9 min on 16 vCPUs (AMD EPYC).", "HSE06+SOC single point with band energies (32 atoms, 9 k-points, bands at 3 k-points): 6.8 min on 32 vCPUs (AMD EPYC).", "Together these used 7.1 vCPU-hours."]}}